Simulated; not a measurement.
{"formula": "TiMn2Al5", "space_group": "I4/mmm", "property": "plasma frequency and Fermi velocity", "method": {"name": "r²SCAN", "program": "The DFT code and BoltzTraP2 26.3.1", "known_error": "In our tests on 28 metals, its plasma frequencies missed the measured ones by 13% in the median and were mostly too high, most of all in the magnets Fe and FeSn, at 1.7 and 2.6 times the measured."}, "notes": ["BoltzTraP2 interpolated the bands from 387 irreducible k-points. The sums over the Fermi surface are at 300 K, without spin–orbit coupling. The plasma frequency is Drude's, unscreened. All electrons are taken to have one mean free path λ, which isn't calculated. Correlations that make electrons heavier are left out.", "These are the figures of the magnetic order that is given, and can change much with that order.", "The remaining notes are on the crystal's structure and ground state.", "r²SCAN can give a metal moments that are too large, or that the real one lacks, and can choose the wrong order."], "structure": {"cell": {"a": 3.894, "c": 15.34}, "sites": [["Ti", "2a", 0, 0, 0], ["Mn", "4e", 0, 0, 0.2437], ["Al", "2b", 0, 0, 0.5], ["Al", "8g", 0, 0.5, 0.1342]], "relaxed_in": "r²SCAN", "starting_structure": "a calculated one from the Open Quantum Materials Database"}, "values": {"plasma_frequency_eV": 2.87, "rms_fermi_velocity_1e5_m_per_s": 4.07, "resistivity_times_mean_free_path_1e-16_ohm_m2": 26.3, "lowest_plasma_frequency_eV": 1.88, "highest_plasma_frequency_eV": 3.25, "resistivity_times_mean_free_path_along_best_axis_1e-16_ohm_m2": 21.2, "resistivity_times_mean_free_path_along_worst_axis_1e-16_ohm_m2": 51.2, "spin_polarisation_of_current_percent": -13}, "ground_state": {"method": "r²SCAN", "program": "dft", "energy_above_hull_meV_per_atom": 0, "magnetic_order": "ferromagnetic"}, "notes_on_the_results": {"notes": ["The plasma frequency is 3.25 eV in the ab plane and 1.88 along c, with a root mean square of 2.87.", "The resistivity times λ is 21.2 × 10⁻¹⁶ Ω m² in the ab plane and 51.2 along c, with a harmonic mean of 26.3.", "The mean plasma frequency is 1.89 eV for the majority spin and 2.16 eV for the minority spin, which add in squares. In these sums the two spins have 0.07 and 0.21 states per eV and atom, with root-mean-square velocities of 5.48 and 3.52 × 10⁵ m/s. With one relaxation time, the current's spin polarisation is 13%, in favour of the minority spin."]}, "run_times": {"this_property": ["r²SCAN single point with band energies, 5 runs (8 atoms, 784 k-points, spin-polarised): from 8 s (bands at 65 k-points) to 18 s (bands at 320 k-points) on 16 vCPUs (AMD EPYC), summing to 73 s.", "BoltzTraP2, band interpolation and Boltzmann transport, 3 runs (8 atoms, 10 bands): from 6 s (65 irreducible k-points) to 9 s (387 irreducible k-points) on 4 vCPUs (AMD EPYC), summing to 22 s.", "Together these used 21 vCPU-minutes."]}}